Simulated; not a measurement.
{"formula": "MgZr2Nb", "space_group": "P4/mmm", "property": "magnetic moments under pressure", "method": {"name": "r²SCAN, from cells of slightly less and more volume with the shape and atoms relaxed, at 0 K", "program": "dft", "known_error": "In our tests of r²SCAN on three strongly magnetic metals, the net moment's fall with pressure was within 12% of the measured one in two of them, but three times too small in YFe₂, and in 29 crystals whose d ln m/d ln V was 1 or more, another meta-GGA found no magnetic order in half, and typically differed by a factor of two in the rest."}, "caution": "Some of these results are doubtful; see the notes after them.", "structure": {"cell": {"a": 3.519, "c": 6.923}, "sites": [["Mg", "1a", 0, 0, 0], ["Zr", "2h", 0.5, 0.5, 0.2722], ["Nb", "1b", 0, 0, 0.5]], "relaxed_in": "r²SCAN", "starting_structure": "a calculated one from the Alexandria database"}, "values": {"log_moment_slope_with_log_volume": null, "hydrostatic_bulk_modulus_GPa": 75.1}, "ground_state": {"method": "r²SCAN", "program": "dft", "energy_above_hull_meV_per_atom": 74, "magnetic_order": "antiferromagnetic", "kind_of_order_is_decided_in_this_method": false}, "notes_on_the_results": {"notes": ["With 2% less and more volume (steps of 0.02 in ln V), and the shape and atoms relaxed, in the same magnetic order, the pressure changes by +1.56 and −1.45 GPa, which is a bulk modulus of 75.1 GPa. Each 1% of volume changes a by 0.18% and c by 0.63%.", "The integral of the spin density's size, which is 0.17 μB per atom, changes by −51.43% when squeezed and by +27.90% when stretched. Those make no single slope, as where the spin state changes. The squeezed side alone gives a d ln m/d ln V of 25.72 and the stretched side 13.95, and neither counts as a result.", "The remaining notes are on the crystal's structure and ground state.", "The magnetic order is undecided, since the lowest states are too close to rank with confidence. DFT often gives a metal weak moments that the real one lacks, so this one's may not be real."]}, "run_times": {"this_property": ["r²SCAN relaxation in a fixed cell, 7 runs (8 atoms, 512 k-points, spin-polarised): from 8 s (2 steps) to 35 s (3 steps) on 16 vCPUs, summing to 2.5 min."]}}